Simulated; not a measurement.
{"formula": "Ca4PbS5", "space_group": "C2/m", "property": "relaxed structure and formation energy", "method": {"name": "r²SCAN", "program": "dft", "known_error": "On compounds other than oxides and halides in our tests, it missed measured formation enthalpies by 0.06 eV per atom and volumes by 1.6% on average. Its competing phases and elements may have used any of our builds. Put on one zero, their energies agreed within 0.13 meV per atom in nine of ten, but about one magnetic run in fifty ended in another state."}, "notes": ["A learned potential took the relaxation's first steps, and DFT finished it. No distortion of lower symmetry was looked for, except any that an order of spins or orbitals brings, so the crystal may be unstable against one.", "The values with spin–orbit coupling rest on a further run, with no atom moved. All the others leave it out. In our tests on four compounds of Pb, formation energies lay 0.12 eV per atom below measured enthalpies on average without the coupling, and 0.03 below with it.", "The hull is built from a list of measured and predicted phases of these elements, in the same method. Most of those were relaxed by a learned potential and then loosely by DFT, which in a few left the potential's cell as it was.", "Without spin–orbit coupling, which lowers free atoms of Tl, Pb, Bi and Po, the cohesive energy is too high.", "A label such as Ca1 counts that element's sites, in the structure's order.", "The formation energy is relative to fcc Ca, fcc Pb and orthorhombic S₈.", "Our list of phases has no other structure of this formula, so none was compared.", "The gap in r²SCAN is typically 20 to 30% too narrow, by our tests."], "values": {"formation_energy_eV_per_atom": -2.088, "energy_above_hull_meV_per_atom": 14, "cohesive_energy_eV_per_atom": 4.68, "band_gap_eV": 2.75, "gap_is_direct": false, "least_direct_gap_eV": 3.04, "density_g_per_cm3": 3.67, "volume_Å3_per_atom": 23.9, "magnetic_order": "none", "formation_energy_with_spin_orbit_eV_per_atom": -2.061, "band_gap_with_spin_orbit_eV": 2.73, "least_direct_gap_with_spin_orbit_eV": 2.94, "dimensions_of_bonding": 3, "is_polar": false, "nearest_neighbours_Å": {"Ca–S": 2.83, "Pb–S": 2.95}, "neighbours": {"Ca1": "6 S at 2.83 to 2.89 Å [CaS₆ octahedron, angles 87 to 94°]", "Ca2": "6 S (1 at 2.84, 3 at 2.86 and 2 at 2.88 Å) [CaS₆ octahedron]", "Pb": "6 S (2 at 2.95 and 4 at 2.96 Å) [PbS₆ octahedron, angles 86 to 94°]", "S1": "6 Ca (4 at 2.86 and 2 at 2.88 Å)", "S2": "5 Ca (1 at 2.84, 2 at 2.86 and 2 at 2.88 Å) and 1 Pb at 2.95 Å", "S3": "4 Ca (2 at 2.83, 1 at 2.86 and 1 at 2.89 Å) and 2 Pb at 2.96 Å"}, "lowest_mixture_of_other_formulas": [{"formula": "CaS", "space_group": "Fm-3m", "share_of_atoms": 0.8, "formation_energy_eV_per_atom": -2.461, "structure_is_from": "the Materials Project"}, {"formula": "PbS", "space_group": "Fm-3m", "share_of_atoms": 0.2, "formation_energy_eV_per_atom": -0.666, "structure_is_from": "the Materials Project"}], "energy_above_that_mixture_meV_per_atom": 14}, "structure": {"cell": {"a": 13.531, "b": 4.062, "c": 9.999, "beta": 119.58}, "sites": [["Ca", "4i", 0.2022, 0, 0.7969], ["Ca", "4i", 0.4027, 0, 0.6015], ["Pb", "2a", 0, 0, 0], ["S", "2c", 0, 0, 0.5], ["S", "4i", 0.203, 0, 0.3081], ["S", "4i", 0.3939, 0, 0.1054]], "relaxed_in": "r²SCAN", "before_relaxation": {"source": "a calculated one from the Alexandria database", "space_group": "C2/m", "cell": {"a": 13.577, "b": 4.077, "c": 10.034, "beta": 119.56}, "sites": [["Ca", "4i", 0.2021, 0, 0.7967], ["Ca", "4i", 0.4028, 0, 0.6016], ["Pb", "2a", 0, 0, 0], ["S", "2c", 0, 0, 0.5], ["S", "4i", 0.2032, 0, 0.3084], ["S", "4i", 0.3938, 0, 0.1057]]}}, "notes_on_the_results": {"notes": ["Through its 6 S, Ca1 shares edges with 9 Ca and 3 Pb, and corners with 4 Ca (Ca–S–Ca 175 to 180°) and 2 Pb. Through its 6 S, Ca2 shares edges with 10 Ca and 2 Pb, and corners with 5 Ca (Ca–S–Ca 175 to 180°) and 1 Pb. Through its 6 S, Pb shares edges with 10 Ca and 2 Pb, and corners with 6 Ca.", "The relaxed crystal is itself among the listed phases, one from Alexandria.", "No moments survive from a start with parallel spins.", "The band gap is indirect, from the zone-boundary point k = (0, 0, 0.5) to the zone-boundary point k = (1, 0, 0). The least direct gap lies at the zone-boundary point k = (1, 0, 0). Here k is in the reciprocal axes of the conventional cell."]}, "run_times": {"relaxation_and_ground_state": ["The learned potential PET-MAD, first guess at the structure, which DFT may not use (10 atoms): 11 s on 4 vCPUs (AMD EPYC).", "r²SCAN single point, 3 runs (10 atoms): from 5 s (30 k-points) to 11 s (180 k-points) on 4 vCPUs (AMD EPYC), summing to 27 s.", "r²SCAN relaxation (10 atoms, 48 k-points, 4 steps): 12 s on 4 vCPUs (Intel Xeon).", "r²SCAN single point with band energies (10 atoms, 48 k-points, bands at 90 k-points): 4 s on 16 vCPUs (AMD EPYC).", "r²SCAN single point with band energies (10 atoms, 48 k-points, bands at 21 k-points): 8 s on 4 vCPUs (AMD EPYC).", "r²SCAN+SOC single point with band energies (10 atoms, 30 k-points, bands at 10 k-points): 8 s on 16 vCPUs (Intel Xeon).", "Together these used 7.1 vCPU-minutes."]}}